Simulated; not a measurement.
{"formula": "KV2S3", "space_group": "Cmcm", "property": "relaxed structure and formation energy", "method": {"name": "r²SCAN", "program": "dft", "known_error": "On magnetic metals in our tests, it missed measured formation enthalpies by 0.08 eV per atom and volumes by 2% on average. Its competing phases and elements may have used any of our builds. Put on one zero, their energies agreed within 0.13 meV per atom in nine of ten, but about one magnetic run in fifty ended in another state."}, "notes": ["A learned potential took the relaxation's first steps, and DFT finished it. No distortion of lower symmetry was looked for, except any that an order of spins or orbitals brings, so the crystal may be unstable against one.", "The hull is built from a list of measured and predicted phases of these elements, in the same method. Most of those were relaxed by a learned potential and then loosely by DFT, which in a few left the potential's cell as it was.", "In our tests the cohesive energies of 22 transition metals missed by 0.4 eV per atom on average, and a compound carries its elements' errors in proportion.", "A label such as V1 counts that element's sites, in the structure's order.", "The formation energy is relative to bcc K, bcc V and orthorhombic S₈.", "Our list of phases has no other structure of this formula, so none was compared.", "r²SCAN can give a metal moments that are too large, or that the real one lacks, and can choose the wrong order.", "r²SCAN's large moments on V made several metals' volumes over 5% too large in our tests."], "caution": "Some of these results are doubtful; see the notes after them.", "values": {"formation_energy_eV_per_atom": -1.305, "energy_above_hull_meV_per_atom": 50, "cohesive_energy_eV_per_atom": 4.48, "band_gap_eV": 0.0, "states_at_fermi_level_per_eV_per_atom": 0.05, "unenhanced_sommerfeld_coefficient_mJ_per_K2_per_mol_of_atoms": 0.11, "density_g_per_cm3": 3.07, "volume_Å3_per_atom": 21.37, "magnetic_order": "ferrimagnetic", "kind_of_order_is_decided_in_this_method": true, "net_moment_μB_per_formula_unit": 1.0, "dimensions_of_bonding": 3, "is_polar": false, "nearest_neighbours_Å": {"V–S": 2.24, "K–S": 3.2}, "neighbours": {"K": "8 S (2 at 3.20, 4 at 3.32 and 2 at 3.46 Å)", "V1": "6 S (4 at 2.54 and 2 at 2.55 Å) and 4 V at 3.04 Å [VS₆ octahedron, angles 84 to 96°]", "V2": "4 S (2 at 2.24 and 2 at 2.31 Å) and 4 V at 3.04 Å [VS₄ tetrahedron]", "S1": "4 V (2 at 2.31 and 2 at 2.55 Å) and 2 K at 3.20 Å", "S2": "3 V (1 at 2.24 and 2 at 2.54 Å) and 3 K (2 at 3.32 and 1 at 3.46 Å)"}, "shortest_distances_of_other_pairs_Å": {"K–K": 3.78, "K–V": 3.8}, "lowest_mixture_of_other_formulas": [{"formula": "VS", "space_group": "P6_3/mmc", "share_of_atoms": 0.5, "formation_energy_eV_per_atom": -1.319, "structure_is_from": "the Materials Project"}, {"formula": "K2VS3", "space_group": "P-1", "share_of_atoms": 0.5, "formation_energy_eV_per_atom": -1.39, "structure_is_by_analogy": true}], "energy_above_that_mixture_meV_per_atom": 50}, "structure": {"cell": {"a": 3.781, "b": 14.414, "c": 9.41}, "sites": [["K", "4c", 0, 0.2525, 0.25], ["V", "4a", 0, 0, 0], ["V", "4c", 0, 0.5239, 0.25], ["S", "4c", 0, 0.9316, 0.25], ["S", "8f", 0, 0.3872, 0.5541]], "relaxed_in": "r²SCAN", "before_relaxation": {"source": "a calculated one from the Alexandria database", "space_group": "Cmcm", "cell": {"a": 3.41, "b": 15.139, "c": 9.11}, "sites": [["K", "4c", 0, 0.2501, 0.25], ["V", "4a", 0, 0, 0], ["V", "4c", 0, 0.5271, 0.25], ["S", "4c", 0, 0.9264, 0.25], ["S", "8f", 0, 0.3874, 0.5494]]}}, "notes_on_the_results": {"notes": ["The states at the Fermi level are averaged over about 0.1 eV. Its bands overlap so little that this average may be what gives it most of them, so they and the Sommerfeld coefficient are only rough.", "Through its 6 S, V1 shares edges with 6 V, and corners with 2 V (V–S–V 135°). Through its 4 S, V2 shares edges with 4 V, and corners with 2 V (V–S–V 110°). That count leaves out K.", "The relaxed crystal is itself among the listed phases, one from Alexandria.", "Any gap is under 0.05 eV, as the valence and conduction bands touch or nearly do.", "Its bands, in r²SCAN, touch or overlap only slightly, and that functional can close a real gap."]}, "run_times": {"relaxation_and_ground_state": ["The learned potential PET-OMat, first guess at the structure, which DFT may not use (12 atoms): 10 s on 4 vCPUs (Intel Xeon).", "r²SCAN single point, 2 runs (12 atoms): 19 s (40 k-points, spin-polarised) and 31 s (270 k-points, light settings) on 4 vCPUs (Intel Xeon).", "r²SCAN single point, 22 runs (spin-polarised): from 10 s to 60 s (both of those: 24 atoms, 120 k-points, light settings) on 16 vCPUs, summing to 9.6 min.", "r²SCAN relaxation (12 atoms, 192 k-points, spin-polarised, 8 steps): 2.5 min on 16 vCPUs (Intel Xeon).", "r²SCAN relaxation, 3 runs (spin-polarised): from 16 s (12 atoms, 144 k-points, 2 steps) to 82 s (24 atoms, 72 k-points, 7 steps) on 16 vCPUs (Intel Xeon), summing to 2.2 min.", "r²SCAN single point with band energies, 4 runs (12 atoms, 432 k-points, spin-polarised): from 23 s (bands at 13 k-points) to 41 s (bands at 29 k-points) on 16 vCPUs (Intel Xeon), summing to 2.2 min.", "Together these used 4.4 vCPU-hours."]}}